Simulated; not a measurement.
{"formula": "HgGe4I8", "space_group": "C2/m", "property": "relaxed structure and formation energy", "method": {"name": "r²SCAN+rVV10", "program": "our DFT code"}, "notes": ["A learned potential took the relaxation's first steps, and DFT finished it. No distortion of lower symmetry was looked for, except any that an order of spins or orbitals brings, so the crystal may be unstable against one.", "The values with spin–orbit coupling rest on a further run, with no atom moved. All the others leave it out. In our tests on six compounds, our DFT code and VASP differed by 0.01 eV per atom on average in the coupling's effect on the formation energy.", "The hull is built from a list of measured and predicted phases of these elements, in the same method. Most of those were relaxed by a learned potential and then loosely by DFT, which in a few left the potential's cell as it was.", "A label such as Ge1 counts that element's sites, in the structure's order.", "Our list of phases has no other structure of this formula, so none was compared.", "The gap of a halide in r²SCAN+rVV10 is typically 25 to 35% too narrow, by our tests."], "values": {"formation_energy_eV_per_atom": -0.212, "energy_above_hull_meV_per_atom": 83, "cohesive_energy_eV_per_atom": 2.41, "band_gap_eV": 1.88, "gap_is_direct": false, "least_direct_gap_eV": 2.02, "density_g_per_cm3": 4.62, "volume_Å3_per_atom": 41.64, "magnetic_order": "none", "formation_energy_with_spin_orbit_eV_per_atom": -0.194, "band_gap_with_spin_orbit_eV": 1.81, "least_direct_gap_with_spin_orbit_eV": 1.91, "dimensions_of_bonding": 3, "is_polar": false, "nearest_neighbours_Å": {"Ge–I": 2.93, "Hg–I": 3.6}, "neighbours": {"Hg": "6 I (4 at 3.60 and 2 at 3.63 Å)", "Ge1": "6 I (2 at 2.98, 2 at 2.99 and 2 at 3.04 Å) [GeI₆ octahedron]", "Ge2": "6 I at 2.93 to 3.09 Å [GeI₆ octahedron]", "I1": "3 Ge (1 at 3.00 and 2 at 3.04 Å)", "I2": "3 Ge (2 at 2.98 and 1 at 3.04 Å) and 1 Hg at 3.63 Å", "I3": "3 Ge (1 at 2.93, 1 at 2.99 and 1 at 3.09 Å) and 1 Hg at 3.60 Å"}, "lowest_mixture_of_other_formulas": [{"formula": "GeI2", "space_group": "P-3m1", "share_of_atoms": 0.808, "formation_energy_eV_per_atom": -0.309}, {"formula": "HgI", "space_group": "I4/mmm", "share_of_atoms": 0.154, "formation_energy_eV_per_atom": -0.295, "structure_is_from": "the Materials Project"}, {"formula": "Ge", "share_of_atoms": 0.038}], "energy_above_that_mixture_meV_per_atom": 83}, "structure": {"cell": {"a": 14.64, "b": 8.483, "c": 11.33, "beta": 129.7}, "sites": [["Hg", "2a", 0, 0, 0], ["Ge", "4h", 0, 0.2527, 0.5], ["Ge", "4i", 0.2544, 0, 0.5058], ["I", "4i", 0.1844, 0, 0.7033], ["I", "4i", 0.3199, 0, 0.3], ["I", "8j", 0.0673, 0.2565, 0.2999]], "relaxed_in": "r²SCAN+rVV10", "before_relaxation": {"source": "a calculated one from the Alexandria database", "space_group": "C2/m", "cell": {"a": 14.866, "b": 8.582, "c": 12.431, "beta": 126.71}, "sites": [["Hg", "2a", 0, 0, 0], ["Ge", "4h", 0, 0.2507, 0.5], ["Ge", "4i", 0.2503, 0, 0.5004], ["I", "4i", 0.1714, 0, 0.6756], ["I", "4i", 0.3293, 0, 0.324], ["I", "8j", 0.0787, 0.2506, 0.3245]]}}, "notes_on_the_results": {"notes": ["Through its 6 I, Hg shares faces with 2 Ge, and corners with 12 Ge. Through its 6 I, Ge1 shares edges with 6 Ge, and corners with 4 Hg. Through its 6 I, Ge2 shares a face with 1 Hg, edges with 6 Ge, and corners with 2 Hg.", "The crystal's strongest bonds, judged by their lengths, formed layers before its relaxation, and now form a three-dimensional network. A bond that joins them, Hg–I, has shortened from 4.08 to 3.60 Å.", "The formation energy is relative to solid Hg, diamond Ge and solid I₂.", "No moments survive from a start with parallel spins.", "The band gap is indirect, from a point near k = (1, 0.16, 0) to Γ. The least direct gap lies at Γ. Here k is in the reciprocal axes of the conventional cell."], "on_the_method": {"known_error": "On compounds with a large volume per atom in our tests, it missed measured formation enthalpies by 0.06 eV per atom and volumes by 1.7% on average. Its competing phases and elements may have used any of our builds. Put on one zero, their energies agreed within 0.13 meV per atom in nine of ten, but about one magnetic run in fifty ended in another state."}}, "run_times": {"relaxation_and_ground_state": ["The learned potential PET-MAD, first guess at the structure, which DFT may not use (13 atoms): 15 s on 4 vCPUs (Intel Xeon).", "Our DFT code, r²SCAN+rVV10 single point, 2 runs (13 atoms): 14 s (16 k-points) and 32 s (18 k-points, spin-polarised) on 4 vCPUs (Intel Xeon).", "Our DFT code, r²SCAN+rVV10 relaxation, 3 runs (13 atoms): from 7 s (18 k-points, 2 steps) to 30 s (18 k-points, 10 steps) on 16 vCPUs, summing to 44 s.", "Our DFT code, r²SCAN+rVV10 single point with band energies, 3 runs (13 atoms, 18 k-points): from 9 s (bands at 19 k-points) to 18 s (bands at 60 k-points) on 16 vCPUs (Intel Xeon), summing to 43 s.", "Our DFT code, r²SCAN+rVV10+SOC single point with band energies (13 atoms, 16 k-points, bands at 11 k-points): 26 s on 16 vCPUs (Intel Xeon).", "Together these used 34 vCPU-minutes."]}}